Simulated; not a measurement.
{"formula": "Sr7CaCo3Fe5O24", "space_group": "Cm", "property": "orbital make-up of the electronic states", "method": {"name": "r²SCAN+U (U = 2.3 eV on Co and 2.5 eV on Fe), with Löwdin's projections of the states", "program": "our DFT code", "known_error": "In our tests on eleven compounds of Cr to Ni, VASP's U, which acts on other orbitals than our DFT code's, gave the d states 1 to 9 points more of the valence edge, in one made the lowest empty state another band's, and moved the d states' centre up by up to 0.4 eV and the anion's p down by up to 0.6 in the five where those were compared, while another choice of orbitals often changes a share by 10 to 60% of itself."}, "notes": ["Our DFT code projects the states on free atoms' orbitals, made orthogonal by Löwdin's method, and our own script averages over energy, so counts and shares are approximate.", "A shell's centre is the mean energy of the middle 80% of its filled states, over all its element's atoms, and its marks are the means around their 10% and 90% points. Its count includes its share of the bonds, so a formally empty shell has one too.", "What a shell has below the lowest energy that is counted, as in the 2s bands of N, O and F, is left out, so its count can be short.", "Energies are from the Fermi level, and states are counted down to −12 eV. A shell may have gaps between its marks, so its centre is a mean and needn't be a level. Weight in a distant band can pull a mark far out, and the centre too.", "The U lowers the filled states of the shell that it acts on and raises the empty ones, so these figures depend on its size.", "Densities of states are of both spins, and are converged to about 5%, except beside narrow peaks and in dips. Those at the Fermi level are averaged over about 0.1 eV, so beside a steep edge they take in its tail.", "The rest of the states lies in shells that aren't named, such as most elements' outer s, or in no orbital, as between the atoms. Most metals' empty p shells aren't projected on, so their neighbours' counts and shares take in part of that weight.", "The empty d shells of Sr and Ca are projected on for the shares, and not for the counts.", "The d shells of Sr and Ca are wide enough to take in part of the neighbours' states, so their weight at the Fermi level can be too high.", "The remaining notes are on the crystal's structure and ground state.", "r²SCAN+U can choose the wrong magnetic order, or give one to a crystal that really has none."], "caution": "The crystal's structure or ground state is in some doubt; see the notes after the results.", "structure": {"cell": {"a": 10.854, "b": 10.851, "c": 7.692, "beta": 89.98}, "sites": [["Sr", "2a", -0.0051, 0, -0.0001], ["Sr", "2a", -0.0053, 0, 0.4975], ["Sr", "2a", 0.5, 0, 0], ["Sr", "4b", 0.2479, 0.2522, 0.4976], ["Sr", "4b", 0.2475, 0.2526, 0], ["Ca", "2a", 0.5068, 0, 0.4968], ["Co", "2a", 0.2487, 0, 0.2493], ["Co", "4b", 0.4976, 0.2492, 0.2496], ["Fe", "2a", 0.2484, 0, 0.7472], ["Fe", "2a", 0.7471, 0, 0.2495], ["Fe", "2a", 0.7471, 0, 0.7484], ["Fe", "4b", 0.4975, 0.249, 0.748], ["O", "2a", 0.2471, 0, 0.0159], ["O", "2a", 0.2502, 0, 0.482], ["O", "2a", 0.746, 0, 0.5011], ["O", "2a", 0.7456, 0, -0.0031], ["O", "4b", 0.1242, 0.3797, 0.254], ["O", "4b", 0.1221, 0.3775, 0.745], ["O", "4b", 0.115, 0.1329, 0.2502], ["O", "4b", 0.125, 0.1232, 0.7469], ["O", "4b", 0.3712, 0.122, 0.7481], ["O", "4b", 0.3713, 0.3757, 0.749], ["O", "4b", 0.3809, 0.1313, 0.2495], ["O", "4b", 0.3687, 0.3779, 0.2484], ["O", "4b", 0.4987, 0.2493, -0.0116], ["O", "4b", 0.4968, 0.247, 0.5087]], "relaxed_in": "r²SCAN+U (U = 2.3 eV on Co and 2.5 eV on Fe)", "starting_structure": "a calculated one from the Materials Project"}, "values": {"filled_shells": {"Co 3d": {"electrons_per_atom": 6.8, "centre_eV": -5.09, "lower_mark_eV": -7.2, "upper_mark_eV": -1.7}, "Fe 3d": {"electrons_per_atom": 5.6, "centre_eV": -5.9, "lower_mark_eV": -7.3, "upper_mark_eV": -2.2}, "O 2p": {"electrons_per_atom": 5.1, "centre_eV": -2.62, "lower_mark_eV": -5.7, "upper_mark_eV": -0.8}}, "states_at_the_fermi_level_per_eV_per_atom": 0.11, "mean_states_per_eV_per_atom_in_ranges_from_the_fermi_level": {"−1.5 to 0 eV": 0.69, "−0.3 to 0 eV": 0.19, "0 to 0.3 eV": 0.094, "0 to 1.5 eV": 0.2}, "shares_at_the_fermi_level_percent": {"O 2p": 75, "Fe 3d": 11, "Co 3d": 9, "the rest": 5}, "states_at_the_fermi_level_per_eV_per_atom_of_its_element": {"Sr 4d": 0.002, "Ca 3d": 0.002, "Co 3d": 0.13, "Fe 3d": 0.1, "O 2p": 0.14}}, "ground_state": {"method": "r²SCAN+U", "program": "our DFT code", "energy_above_hull_meV_per_atom": 33, "magnetic_order": "ferromagnetic"}, "notes_on_the_results": {"notes": ["Within 1.5 eV of the Fermi level the density of states, per eV and atom and averaged over about 0.1 eV, is highest (1.14) at −1.30 eV. It stays above half of that from −2.83 to −0.53 eV, which reaches beyond those 1.5 eV. Within 1.5 eV of the Fermi level it is lowest (0.091) at +0.20 eV.", "The remaining notes are on the crystal's structure and ground state.", "The electrons with a U may settle in several states, and this is the lowest that a search found in this cell.", "The crystal comes out as a metal with its U, which suits insulators: a U favours moments, and an order of charges or orbitals that would open a gap can be missed."]}, "run_times": {"this_property": ["Our DFT code, r²SCAN+U single point with density of states, 2 runs (40 atoms, 5×5×5 k-mesh, 9×9×9 k-mesh for the density of states, spin-polarised): 15 to 18 min each on 16 vCPUs (AMD EPYC).", "Of these, the runs added for the analysis of the shells (methods run: r²SCAN+U) used 4.1 vCPU-hours.", "Of these, the runs added for the analysis of the Fermi level (methods run: r²SCAN+U) used 4.9 vCPU-hours.", "A calculation may also rest on runs that weren't added for it."]}}